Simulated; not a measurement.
{"property": "core-level binding energies and their shifts (XPS)", "surface": "α-cristobalite SiO₂(101) with 2.4 OSiMe₃ and 2.4 OH per nm²", "species": "SiCl2 (silicon dichloride), adsorbed whole. Its Si is bonded to 1 O of the surface. It accepts 1 hydrogen bond.", "structure_from": "r²SCAN+rVV10 in our DFT code relaxed it, after a search with a learned potential. It's the lowest structure found in which the adsorbate stays whole, but the search also met a lower product of a reaction. In that functional it lies at -0.76 eV from the clean slab and the free adsorbate.", "series": ["Core levels after adsorption of SiCl2 on the metals, nitrides and oxides that meet in selective deposition, changing the surface"], "slab": "The slab was cut from the bulk crystal, with two sheets of tetrahedra. Its lowest layers are held at the bulk's places, and their cut bonds are capped with H. Its top was annealed with the learned potential PET-MAD-S 1.6, and r²SCAN+rVV10 then chose among several forms. SiMe₃ took the place of H in half of the silanols. Here its cell has 64 O, 37 Si, 48 H, 12 C and 2 Cl in all, on 1.63 nm², which makes 0.61 of the added species per nm². The groups are crowded, and this is one of several ways to place them.", "definition": "A binding energy is the energy that takes one electron out of that atom's core shell, with the other electrons relaxed and the nuclei held, as in the main line of an X-ray photoelectron spectrum (XPS). It counts from the clean face's vacuum level, with the substrate's own lines held where they are on the clean face, as spectra are aligned in practice. A measured spectrum counts from the sample's Fermi level, and so lies several eV lower, so it's the distances between the lines here, the substrate's included, that compare with one. A shift is this line less the other, so that a positive one is a higher binding energy. Its initial-state part is the change in the depth of the shell's Kohn–Sham level without a hole, and its final-state part is the rest, which is negative where the hole is better screened. Satellites, multiplets and vibrations are left out.", "method": "Plane-wave PAW DFT in VASP 6.6.1, in r²SCAN, HSE06 and PBEsol, all on that one structure, with a cutoff of 450 eV, real-space projectors, Gaussian smearing of 0.05 eV, the Γ point, and the Coulomb kernel cut off across the vacuum. The PAW files are O, Si_GW, H, C and Cl_GW. Each energy is the difference of two self-consistent total energies, with and without the hole (ΔSCF). The hole is spherical and has no spin, and the rest of the core is frozen. The runs have no spin. The electron leaves the slab. Our own classical correction turns the thin slab, with a hole in every cell, into a thick solid with one hole. It treats the hole as a charge in a layered dielectric (after Komsa and Pasquarello, Phys. Rev. Lett. 110, 095505, 2013), whose permittivity is the slab's own answer to a field in r²SCAN. With a hole the bands' fillings are held, with few or no empty bands, so VASP's warnings of too few bands and of their order are expected. The energy is minimised until a step gains under 3 meV, or for at most 16 steps (twice, if those still gain over 30), in PBEsol from the ground state's orbitals, and then in each other functional from the last one's. That aims at the state which grows out of the ground state, though where the hole pulls an empty level down, electrons can drift into it. Charges are Bader's, from critic2, and count the hole's own. They're only a rough guide to a shift, since a hole makes its atom's basin swell, and the border between two atoms of one element moves easily. So a species' gain of Bader electrons overstates what the hole draws from the slab, most of all where its atom is bonded to the surface. A bond here is a distance within about 0.4 Å of the sum of two covalent radii.", "scale": "The calculation gives only differences, so each functional is made to match one measured line of each element, which no shift depends on: Si 2p3/2 at 107.1 eV in SiH4 gas (our estimate from the 107.3 eV that Ozaki et al., 2016 give for Si 2p, which we take for the doublet's centre); Cl 2p3/2 at 207.39 eV in HCl gas (as given by Beach, 1985); O 1s at 539.9 eV in H2O gas (as given by Ozaki et al., 2016).", "known_errors": "Our lab check was on OH, water and small molecules on oxides, half of them on TiO₂. r²SCAN missed 14 measured shifts between two lines of one element in one sample by 0.30 eV on average, or 11% of their mean size (HSE06 by 0.31 eV and PBEsol by 0.29 eV), and by 1.1 at most, and had the right sign in 14 of the 14 of 0.2 eV or more. It missed 4 distances between lines of unlike elements by 0.34 eV on average, or 0.16% (HSE06 by 0.26 eV and PBEsol by 0.53 eV), and by 0.5 at most. That met our own marks. It had no case like this one, with such a species on this sort of substrate, so these values' errors may be larger. On the molecules by which we chose the PAW files, r²SCAN's shifts differed on average from those of all-electron PySCF, whose whole core relaxes, by 0.18 eV for Si (7%; 6 molecules; 0.11 eV in the final-state part alone), 0.09 eV for Cl (3%; 7 molecules; 0.03 eV in the final-state part alone) and 0.03 eV for O (2%; 8 molecules; 0.05 eV in the final-state part alone). In tests on a few insulators and semiconductors, a line moved by 0.03 eV on average and 0.16 at most with the holes twice as far apart, at the same coverage (21 holes, in PBEsol); by 0.03 eV on average and 0.10 at most with a thicker slab (9 holes, in PBEsol); by 0.01 eV on average and 0.08 at most with a finer k-mesh (15 holes, in PBEsol); by 0.03 eV on average and 0.13 at most with a cutoff of 600 eV and exact projectors (9 holes, in r²SCAN). Between our thin slabs of one compound, the distance of the substrate's own lines from each other varies by up to about 0.4 eV (0.7 in SrTiO₃). No shift of a surface species from a free molecule was checked against measurements, and such a one also has the error of the face's vacuum level. The lines are for this coverage, and include the field of the species in the other cells. In three PBEsol tests outside metals, a quarter of the coverage moved a line by 0.14 to 0.37 eV, or 14 to 27% of the species' change to the vacuum level. A line also depends on its structure: bonds 0.02 Å shorter moved one molecule's Hf 4f by 0.22 eV.", "substrate": {"about": "Its own lines are of a hole on one atom near the clean slab's middle, which is only 7 Å under its outermost atoms, moved by their initial-state shifts to the mean of that element's atoms there.", "binding_energy_eV": {"Si 2p3/2": {"r²SCAN": 107.84, "HSE06": 107.87, "PBEsol": 107.58}, "O 1s": {"r²SCAN": 537.27, "HSE06": 537.23, "PBEsol": 537.22}}, "electronic_permittivity_in_the_slab's_middle_in_r²SCAN": 2.2, "change_of_the_vacuum_level_from_the_clean_face's_in_r²SCAN_eV": 0.45}, "lines": [{"line": "Si 2p3/2", "atom": "Si1", "which_is": "Si in SiCl2, bonded to 2 Cl, and to O of the surface", "atoms_like_it_with_itself": 1, "bond_lengths_ang": {"Cl": [2.13, 2.16], "surface O": [2.03]}, "height_over_the_clean_face's_outermost_heavy_atom_ang": -1.9, "binding_energy_eV": {"r²SCAN": 106.97, "HSE06": 107.14, "PBEsol": 106.93}, "shifts": [{"from": "the substrate's own line", "eV": {"r²SCAN": -0.87, "HSE06": -0.73, "PBEsol": -0.65}, "initial-state_part_in_r²SCAN_eV": -0.47, "final-state_part_in_r²SCAN_eV": -0.4}, {"from": "free SiCl2's Si bonded to 2 Cl", "eV": {"r²SCAN": -2.25, "HSE06": -2.29, "PBEsol": -2.3}, "initial-state_part_in_r²SCAN_eV": -1.12, "final-state_part_in_r²SCAN_eV": -1.13}], "in_r²SCAN": {"bader_charge_without_and_with_the_hole_e": [1.55, 1.46], "species'_gain_of_bader_electrons_with_the_hole": 0.3, "correction_for_the_hole's_images_already_included_eV": 2.14}}, {"line": "Cl 2p3/2", "atom": "Cl2", "which_is": "Cl in SiCl2, bonded to Si", "atoms_like_it_with_itself": 2, "bond_lengths_ang": {"Si": [2.16]}, "hydrogen_bonds": ["accepted from O, 2.50 Å from the H"], "height_over_the_clean_face's_outermost_heavy_atom_ang": -1.3, "binding_energy_eV": {"r²SCAN": 203.87, "HSE06": 203.81, "PBEsol": 203.84}, "shifts": [{"from": "free SiCl2's Cl bonded to Si", "eV": {"r²SCAN": -2.26, "HSE06": -2.28, "PBEsol": -2.31}, "initial-state_part_in_r²SCAN_eV": -1.21, "final-state_part_in_r²SCAN_eV": -1.05}], "in_r²SCAN": {"bader_charge_without_and_with_the_hole_e": [-0.76, -0.01], "species'_gain_of_bader_electrons_with_the_hole": 0.14, "correction_for_the_hole's_images_already_included_eV": 2.15}}, {"line": "O 1s", "atom": "O3", "which_is": "surface O bonded to H and Si, and to Si of the species", "atoms_like_it_with_itself": 1, "bond_lengths_ang": {"H": [0.97], "Si": [1.68], "species Si": [2.03]}, "height_over_the_clean_face's_outermost_heavy_atom_ang": -3.3, "binding_energy_eV": {"r²SCAN": 538.95, "HSE06": 538.9, "PBEsol": 538.82}, "shifts": [{"from": "the substrate's own line", "eV": {"r²SCAN": 1.68, "HSE06": 1.67, "PBEsol": 1.6}, "initial-state_part_in_r²SCAN_eV": 1.84, "final-state_part_in_r²SCAN_eV": -0.16}], "in_r²SCAN": {"bader_charge_without_and_with_the_hole_e": [-1.52, -0.94], "correction_for_the_hole's_images_already_included_eV": 2.09}}], "agreement_of_the_functionals": {"shifts_whose_sign_they_agree_on": 4, "shifts_whose_sign_they_disagree_on": 0, "their_mean_span": "0.10 eV, or 6% of the shifts' mean size"}, "clean_face's_top_atoms'_binding_energies_in_r²SCAN_eV": ["Si bonded to O and 3 C, 1.4 Å deep: 105.70", "O bonded to H and Si, 3.3 Å deep: 537.76", "Si bonded to 4 O, 4.9 Å deep: 107.86", "O bonded to 2 Si, 2.7 Å deep: 536.72", "Si bonded to 4 O, 4.3 Å deep: 107.73"], "structure": {"about": "In Å, with z along the outward normal. The atoms with lines are numbered, and the rest of the species and the slab's nearest atoms follow.", "cell_ang": [[12.857, 0.0, 0.0], [-2.052, 12.692, 0.0], [0.0, 0.0, 23.0]], "atoms": ["Si1 0.00 0.00 0.00", "Cl2 2.03 -0.34 0.64", "O3 0.56 1.38 -1.38", "Cl -0.58 1.59 1.30", "H 0.30 2.28 -1.15", "Si 0.65 0.86 -2.98", "H 3.68 -1.15 -1.06", "O 1.44 -0.53 -2.85", "O 1.47 1.93 -3.83", "O -0.82 0.63 -3.56", "H 2.02 2.49 1.05", "H -2.52 -0.82 1.09", "H -0.71 -2.32 1.54", "H 4.28 1.02 2.13", "H -3.27 0.06 2.42", "H 2.56 -3.60 0.73", "H 2.15 3.98 0.10", "O 4.41 -1.68 -1.41", "O -2.28 2.65 -2.81", "H -0.19 4.99 1.87", "O 1.02 4.38 -3.10", "H 5.52 -0.75 0.82", "Si 2.12 3.42 -3.81", "Si -2.35 1.16 -3.43"]}, "run_times": ["the ground state of a slab in VASP, in PBEsol and then r²SCAN and then HSE06, with its answer to a field (163 atoms): 1,987 s on 16 vCPUs (AMD EPYC).", "a core hole of a slab in VASP, in PBEsol and then r²SCAN and then HSE06, 3 runs (163 atoms): 742 to 1,141 s each on 16 vCPUs (AMD EPYC, Intel Xeon)."]}